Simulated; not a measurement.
{"formula": "Ba2PdCuSb2", "space_group": "P-6m2", "property": "Mössbauer parameters", "of": {"nucleus": "121Sb"}, "method": {"name": "r²SCAN+rVV10", "program": "dft", "known_error": "In our tests its isomer shifts missed 16 measured ones by 0.5 mm/s on average, and its quadrupole couplings missed 83 measured ones of various elements, three of them Sb's, by 10% in the median."}, "notes": ["The parameters are for atoms at rest. Velocities are for the γ ray of 37.13 keV. The coupling is eQVzz, for the ground level's tabulated quadrupole moment Q of −543 mb (Stone, IAEA, INDC(NDS)-0833, 2021). A site's number counts its element's sites in the structure's order.", "The isomer shift is against InSb, from the density at the nucleus by a straight line that is fitted to the measured shifts of 16 sites. In our tests that line put InSb itself at +0.47 mm/s, and not at zero. How well it ranks similar crystals hasn't been tested.", "Spin–orbit coupling is left out, which can move the gradients at and beside Sb. In our tests it moved some heavy elements' by next to nothing, and Bi's in Bi₂Se₃ by over half."], "values": {"sites": {"Sb1": {"isomer_shift_mm_per_s": 1.51, "quadrupole_coupling_mm_per_s": 6.24, "Vzz_1e21_V_per_m2": -14.2, "asymmetry": 0, "Vzz_axis": "along c"}, "Sb2": {"isomer_shift_mm_per_s": 1.45, "quadrupole_coupling_mm_per_s": 7.54, "Vzz_1e21_V_per_m2": -17.2, "asymmetry": 0, "Vzz_axis": "along c"}}, "mean_isomer_shift_mm_per_s": 1.48}, "structure": {"cell": {"a": 4.568, "c": 9.72}, "sites": [["Ba", "2g", 0, 0, 0.2462], ["Pd", "1c", "1/3", "2/3", 0], ["Cu", "1f", "2/3", "1/3", 0.5], ["Sb", "1d", "1/3", "2/3", 0.5], ["Sb", "1e", "2/3", "1/3", 0]], "relaxed_in": "r²SCAN+rVV10", "starting_structure": "a calculated one from the Open Quantum Materials Database"}, "ground_state": {"method": "r²SCAN+rVV10", "program": "dft", "energy_above_hull_meV_per_atom": 0, "magnetic_order": "none"}, "notes_on_the_results": {"notes": ["By Löwdin's projections, Sb1's valence shell holds 1.56 s and 4.04 p electrons, of which the p orbital along the axis of Vzz holds 1.43 electrons, and the two across it 1.31 each on average; Sb2's valence shell holds 1.50 s and 3.74 p electrons, of which the p orbital along the axis of Vzz holds 1.40 electrons, and the two across it 1.17 each on average. These counts move charge from anions to cations, so they compare only between sites with like neighbours, and to about 0.03 electron. In our tests such counts followed large changes of a gradient, but not always those of about 10%. In a few test crystals an s electron was worth about −19 mm/s of shift, and a p electron +1."]}, "run_times": {"this_property": ["r²SCAN+rVV10 single point with electric field gradients (6 atoms, 2,916 k-points): 19 s on 16 vCPUs (AMD EPYC).", "r²SCAN+rVV10 single point with electric field gradients (6 atoms, 1,372 k-points): 37 s on 4 vCPUs (AMD EPYC).", "r²SCAN+rVV10 single point (6 atoms, 605 k-points): 32 s on 4 vCPUs (AMD EPYC).", "Together these used 9.7 vCPU-minutes."]}}